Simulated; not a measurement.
{"formula": "V2Fe4GeSi", "space_group": "P4/mmm", "property": "altermagnetism and spin splitting", "method": {"name": "r²SCAN", "program": "dft", "known_error": "Its classing of a given order agreed with a second analysis for all 137 antiferromagnets in our tests, so it is as sure as the calculated order and structure."}, "notes": ["The remaining notes are on the crystal's structure and ground state.", "r²SCAN puts the magnetic metals Cr, Fe and Co too low in energy beside many of their compounds, so one that has been made can seem unstable, most of all where that element is among its competing phases.", "r²SCAN can give a metal moments that are too large, or that the real one lacks, and can choose the wrong order."], "caution": "The crystal's structure or ground state is in some doubt; see the notes after the results.", "structure": {"cell": {"a": 3.997, "c": 5.763}, "sites": [["V", "1a", 0, 0, 0], ["V", "1d", 0.5, 0.5, 0.5], ["Fe", "4i", 0, 0.5, 0.2452], ["Ge", "1b", 0, 0, 0.5], ["Si", "1c", 0.5, 0.5, 0]], "relaxed_in": "r²SCAN", "starting_structure": "a calculated one from the Open Quantum Materials Database"}, "values": {"is_altermagnet": false, "largest_spin_moment_within_a_sphere_μB": 1.64, "best_other_order_less_best_altermagnet_meV_per_magnetic_atom": -78}, "ground_state": {"method": "r²SCAN", "program": "dft", "energy_above_hull_meV_per_atom": 36, "magnetic_order": "antiferromagnetic"}, "notes_on_the_results": {"notes": ["In the calculated order, spins are opposed in 2/5 of the Fe–Fe pairs at 2.83 Å and in none at 2.94 Å. The real crystal's pattern can be another.", "It isn't an altermagnet, since a translation takes one spin's atoms to the other's, which makes the two spins' bands the same at every k-point. Of the orders that were searched, the best altermagnet lies 78 meV per Fe higher. That compares the best order of each sort on the structure and k-points of the search's rougher runs, and so leaves out what each gains by relaxing.", "The remaining notes are on the crystal's structure and ground state.", "In its magnetic order, a distortion strains the crystal by up to 1.9%, which is averaged out in the structure that is given."]}}